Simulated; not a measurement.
{"series": "recombinative desorption, as the crystal changes (reaction: CH₃* + H* → CH₄(g); face: (0001); cover of the other sites: H; site: two neighbouring top atoms)", "what_changes": "the crystal", "about": "These values are gathered from the members' own records, and the series may have further members that aren't given here. A pair of members is compared in the methods that have both. The methods disagree on it if two put it in opposite orders, each by more than any stated margin, and it's otherwise too close to tell if one is within that margin. Signs are counted likewise. A percentage is null where the mean size is within the margin. Agreement between methods doesn't show that they're right.", "quantities": [{"quantity": "the barrier from the lowest earlier minimum on the surface to the saddle, in eV", "methods_and_checks": ["Plane-wave PAW DFT on slabs in the DFT code, with no zero-point terms. A learned potential proposed the structures, r²SCAN+rVV10 converged them, and any other method is a single point on those. This sort of step missed our check against measurements. Against 6 measured barriers to the desorption of H₂ from Si, Ge and diamond, and of HCl and HBr from Ge, with zero-point terms added and the lowest of our mechanisms for each, r²SCAN+rVV10 was off by 0.33 eV on average (15% of their mean size), and too high in 4. On the same structures the error was 0.34 eV (15%) in HSE06-D3(BJ), 0.43 eV (19%) in rev-vdW-DF2, 0.49 eV (21%) in RPBE. Of 8 differences over 0.3 eV between those cases, r²SCAN+rVV10 had the right sign in 8, and was off by 0.63 eV (39%) on average. Most of the references rest on desorption peaks with an assumed prefactor, and are uncertain by about 15%. The largest misses, on diamond, are each for one mechanism. RPBE has no dispersion term, so can put a state that dispersion binds, as it does a large adsorbed molecule, far too high. The methods' agreement is therefore also counted without it."], "members": [{"member": "Al₀.₂₅Ga₀.₇₅N, at two neighbouring top atoms (Ga–CH₃ and Ga–H), with one top atom in four uncovered", "r²SCAN+rVV10": 2.5, "HSE06-D3(BJ)": 2.59, "rev-vdW-DF2": 2.29, "RPBE": 2.33, "ωB97M-V": 2.83}, {"member": "GaN, at two neighbouring top atoms (Ga–CH₃ and Ga–H), with one top atom in four uncovered", "r²SCAN+rVV10": 2.54, "HSE06-D3(BJ)": 2.63, "rev-vdW-DF2": 2.33, "RPBE": 2.37}, {"member": "InN, at two neighbouring top atoms (In–CH₃ and In–H), with one top atom in four uncovered", "note": "Its own record lists a doubt.", "r²SCAN+rVV10": 1.79, "HSE06-D3(BJ)": 1.93, "rev-vdW-DF2": 1.64, "RPBE": 1.71}, {"member": "In₀.₂₅Ga₀.₇₅N, at two neighbouring top atoms (Ga–CH₃ and Ga–H), with one top atom in four uncovered", "r²SCAN+rVV10": 2.46, "HSE06-D3(BJ)": 2.56, "rev-vdW-DF2": 2.25, "RPBE": 2.28}], "agreement": {"margin": 0.03, "all methods but RPBE": {"on_each_member's_sign": {"agree": 4, "disagree": 0}, "on_each_pair's_order": {"agree": 5, "disagree": 0, "too_close_to_tell": 1}}, "all methods": {"on_each_member's_sign": {"agree": 4, "disagree": 0}, "on_each_pair's_order": {"agree": 5, "disagree": 0, "too_close_to_tell": 1}}, "HSE06-D3(BJ) against r²SCAN+rVV10": {"on_each_member's_sign": {"agree": 4, "disagree": 0}, "on_each_pair's_order": {"agree": 5, "disagree": 0, "too_close_to_tell": 1}, "mean_difference": 0.105, "mean_absolute_difference_as_percent_of_the_mean_size": 4.5, "mean_absolute_difference_in_changes_between_members_as_percent_of_their_mean_size": 7.0}, "rev-vdW-DF2 against r²SCAN+rVV10": {"on_each_member's_sign": {"agree": 4, "disagree": 0}, "on_each_pair's_order": {"agree": 6, "disagree": 0}, "mean_difference": -0.195, "mean_absolute_difference_as_percent_of_the_mean_size": 8.4, "mean_absolute_difference_in_changes_between_members_as_percent_of_their_mean_size": 7.9}, "RPBE against r²SCAN+rVV10": {"on_each_member's_sign": {"agree": 4, "disagree": 0}, "on_each_pair's_order": {"agree": 6, "disagree": 0}, "mean_difference": -0.15, "mean_absolute_difference_as_percent_of_the_mean_size": 6.5, "mean_absolute_difference_in_changes_between_members_as_percent_of_their_mean_size": 13.1}}}, {"quantity": "the largest rise on the whole way from the reactants to the products, any desorption included, in eV", "methods_and_checks": ["Plane-wave PAW DFT on slabs in the DFT code, with no zero-point terms. A learned potential proposed the structures, r²SCAN+rVV10 converged them, and any other method is a single point on those. This sort of step missed our check against measurements. Against 6 measured barriers to the desorption of H₂ from Si, Ge and diamond, and of HCl and HBr from Ge, with zero-point terms added and the lowest of our mechanisms for each, r²SCAN+rVV10 was off by 0.33 eV on average (15% of their mean size), and too high in 4. On the same structures the error was 0.34 eV (15%) in HSE06-D3(BJ), 0.43 eV (19%) in rev-vdW-DF2, 0.49 eV (21%) in RPBE. Of 8 differences over 0.3 eV between those cases, r²SCAN+rVV10 had the right sign in 8, and was off by 0.63 eV (39%) on average. Most of the references rest on desorption peaks with an assumed prefactor, and are uncertain by about 15%. The largest misses, on diamond, are each for one mechanism. RPBE has no dispersion term, so can put a state that dispersion binds, as it does a large adsorbed molecule, far too high. The methods' agreement is therefore also counted without it."], "members": [{"member": "Al₀.₂₅Ga₀.₇₅N, at two neighbouring top atoms (Ga–CH₃ and Ga–H), with one top atom in four uncovered", "r²SCAN+rVV10": 2.5, "HSE06-D3(BJ)": 2.59, "rev-vdW-DF2": 2.29, "RPBE": 2.33, "ωB97M-V": 2.83}, {"member": "GaN, at two neighbouring top atoms (Ga–CH₃ and Ga–H), with one top atom in four uncovered", "r²SCAN+rVV10": 2.54, "HSE06-D3(BJ)": 2.63, "rev-vdW-DF2": 2.33, "RPBE": 2.37}, {"member": "InN, at two neighbouring top atoms (In–CH₃ and In–H), with one top atom in four uncovered", "note": "Its own record lists a doubt.", "r²SCAN+rVV10": 1.79, "HSE06-D3(BJ)": 1.93, "rev-vdW-DF2": 1.64, "RPBE": 1.71}, {"member": "In₀.₂₅Ga₀.₇₅N, at two neighbouring top atoms (Ga–CH₃ and Ga–H), with one top atom in four uncovered", "r²SCAN+rVV10": 2.46, "HSE06-D3(BJ)": 2.56, "rev-vdW-DF2": 2.25, "RPBE": 2.28}], "agreement": {"margin": 0.03, "all methods but RPBE": {"on_each_member's_sign": {"agree": 4, "disagree": 0}, "on_each_pair's_order": {"agree": 5, "disagree": 0, "too_close_to_tell": 1}}, "all methods": {"on_each_member's_sign": {"agree": 4, "disagree": 0}, "on_each_pair's_order": {"agree": 5, "disagree": 0, "too_close_to_tell": 1}}, "HSE06-D3(BJ) against r²SCAN+rVV10": {"on_each_member's_sign": {"agree": 4, "disagree": 0}, "on_each_pair's_order": {"agree": 5, "disagree": 0, "too_close_to_tell": 1}, "mean_difference": 0.105, "mean_absolute_difference_as_percent_of_the_mean_size": 4.5, "mean_absolute_difference_in_changes_between_members_as_percent_of_their_mean_size": 7.0}, "rev-vdW-DF2 against r²SCAN+rVV10": {"on_each_member's_sign": {"agree": 4, "disagree": 0}, "on_each_pair's_order": {"agree": 6, "disagree": 0}, "mean_difference": -0.195, "mean_absolute_difference_as_percent_of_the_mean_size": 8.4, "mean_absolute_difference_in_changes_between_members_as_percent_of_their_mean_size": 7.9}, "RPBE against r²SCAN+rVV10": {"on_each_member's_sign": {"agree": 4, "disagree": 0}, "on_each_pair's_order": {"agree": 6, "disagree": 0}, "mean_difference": -0.15, "mean_absolute_difference_as_percent_of_the_mean_size": 6.5, "mean_absolute_difference_in_changes_between_members_as_percent_of_their_mean_size": 13.1}}}, {"quantity": "the reaction energy, in eV", "methods_and_checks": ["Plane-wave PAW DFT on slabs in the DFT code, with no zero-point terms. A learned potential proposed the structures, r²SCAN+rVV10 converged them, and any other method is a single point on those. This sort of step missed our check against measurements. Against 6 measured barriers to the desorption of H₂ from Si, Ge and diamond, and of HCl and HBr from Ge, with zero-point terms added and the lowest of our mechanisms for each, r²SCAN+rVV10 was off by 0.33 eV on average (15% of their mean size), and too high in 4. On the same structures the error was 0.34 eV (15%) in HSE06-D3(BJ), 0.43 eV (19%) in rev-vdW-DF2, 0.49 eV (21%) in RPBE. Of 8 differences over 0.3 eV between those cases, r²SCAN+rVV10 had the right sign in 8, and was off by 0.63 eV (39%) on average. Most of the references rest on desorption peaks with an assumed prefactor, and are uncertain by about 15%. The largest misses, on diamond, are each for one mechanism. RPBE has no dispersion term, so can put a state that dispersion binds, as it does a large adsorbed molecule, far too high. The methods' agreement is therefore also counted without it."], "members": [{"member": "Al₀.₂₅Ga₀.₇₅N, at two neighbouring top atoms (Ga–CH₃ and Ga–H), with one top atom in four uncovered", "r²SCAN+rVV10": 2.12, "HSE06-D3(BJ)": 2.28, "rev-vdW-DF2": 1.96, "RPBE": 1.45, "ωB97M-V": 2.43}, {"member": "GaN, at two neighbouring top atoms (Ga–CH₃ and Ga–H), with one top atom in four uncovered", "r²SCAN+rVV10": 2.11, "HSE06-D3(BJ)": 2.28, "rev-vdW-DF2": 1.94, "RPBE": 1.44}, {"member": "InN, at two neighbouring top atoms (In–CH₃ and In–H), with one top atom in four uncovered", "note": "Its own record lists a doubt.", "r²SCAN+rVV10": 0.44, "HSE06-D3(BJ)": 0.6, "rev-vdW-DF2": 0.15, "RPBE": -0.13}, {"member": "In₀.₂₅Ga₀.₇₅N, at two neighbouring top atoms (Ga–CH₃ and Ga–H), with one top atom in four uncovered", "r²SCAN+rVV10": 2.07, "HSE06-D3(BJ)": 2.19, "rev-vdW-DF2": 1.66, "RPBE": 1.18}], "agreement": {"margin": 0.03, "all methods but RPBE": {"on_each_member's_sign": {"agree": 4, "disagree": 0}, "on_each_pair's_order": {"agree": 5, "disagree": 0, "too_close_to_tell": 1}}, "all methods": {"on_each_member's_sign": {"agree": 3, "disagree": 1}, "on_each_pair's_order": {"agree": 5, "disagree": 0, "too_close_to_tell": 1}}, "HSE06-D3(BJ) against r²SCAN+rVV10": {"on_each_member's_sign": {"agree": 4, "disagree": 0}, "on_each_pair's_order": {"agree": 5, "disagree": 0, "too_close_to_tell": 1}, "mean_difference": 0.152, "mean_absolute_difference_as_percent_of_the_mean_size": 9.1, "mean_absolute_difference_in_changes_between_members_as_percent_of_their_mean_size": 3.0}, "rev-vdW-DF2 against r²SCAN+rVV10": {"on_each_member's_sign": {"agree": 4, "disagree": 0}, "on_each_pair's_order": {"agree": 5, "disagree": 0, "too_close_to_tell": 1}, "mean_difference": -0.258, "mean_absolute_difference_as_percent_of_the_mean_size": 15.3, "mean_absolute_difference_in_changes_between_members_as_percent_of_their_mean_size": 17.1}, "RPBE against r²SCAN+rVV10": {"on_each_member's_sign": {"agree": 3, "disagree": 1}, "on_each_pair's_order": {"agree": 5, "disagree": 0, "too_close_to_tell": 1}, "mean_difference": -0.7, "mean_absolute_difference_as_percent_of_the_mean_size": 41.5, "mean_absolute_difference_in_changes_between_members_as_percent_of_their_mean_size": 18.9}}}]}